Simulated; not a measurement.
{"formula": "Pu2H4Se", "space_group": "R-3m", "property": "magnetic ground state among collinear orders", "method": {"name": "r²SCAN", "program": "dft", "known_error": "On compounds of Ce, Yb and the actinides in our tests, it told rightly whether a magnet has a net moment or is an antiferromagnet in 29 of 41, and gave moments to 30 of 43 that have no magnetic order."}, "notes": ["The moments are spins alone, and a site's is that within a sphere whose radius is about 0.4 of its atom's shortest bond.", "The values with spin–orbit coupling rest on a further run, with no atom moved and the spins started along c. All the others leave it out. A small change in an actinide's spin doesn't show that the coupling matters little.", "A partly filled 5f shell has several states in r²SCAN, and a calculation can end in one that is up to 0.1 eV per atom above the lowest, with another gap and another ranking of the magnetic orders.", "The moments on plutonium are the spins alone, without the orbital moment, which opposes the spin and is usually as large or larger. The real moments on plutonium, and their order, may be quite different, or they may vanish. With five 5f electrons plutonium's real moment is about 1 μB at most, and with six it is zero, so a larger spin here doesn't mean a larger real moment.", "The fillings of the 5f orbitals in these states weren't compared, so some of the difference between them may not be a coupling of the spins.", "r²SCAN puts the filled 5f levels of plutonium too high and the empty ones too low, so the real gap may be much wider than r²SCAN's.", "The ground state's two gaps alone don't show whether spin–orbit coupling has inverted the bands.", "With spin–orbit coupling a gap in r²SCAN is usually too narrow, unless the bands are inverted, so it needn't be nearer the real one than the gap without."], "caution": "Some of these results are doubtful; see the notes after them.", "structure": {"cell": {"a": 3.864, "c": 21.888}, "sites": [["Pu", "6c", 0, 0, 0.2415], ["H", "6c", 0, 0, 0.1368], ["H", "6c", 0, 0, 0.4349], ["Se", "3a", 0, 0, 0]], "relaxed_in": "r²SCAN", "starting_structure": "a calculated one from the Alexandria database"}, "values": {"magnetic_order": "antiferromagnetic", "kind_of_order_is_decided_in_this_method": true, "net_moment_μB_per_formula_unit": 0.0, "site_moments_μB": {"Pu": [4.24, -4.24]}, "with_spin_orbit": {"sizes_of_spin_moments_μB": {"Pu": 4.06}}, "without_it_on_the_same_k_points": {"sizes_of_spin_moments_μB": {"Pu": 4.24}}, "list_of_orders": [{"order": "the ground state's order (spins opposed in none of the Pu–Pu pairs at 3.86 Å, all at 3.96 Å, all at 4.56 Å and all at 5.97 Å)", "energy_meV_per_magnetic_atom": -124}, {"order": "spins opposed in 2/3 of the Pu–Pu pairs at 3.86 Å, 2/3 at 3.96 Å, 2/3 at 4.56 Å and none at 5.97 Å", "energy_meV_per_magnetic_atom": -116}, {"order": "spins opposed in none of the Pu–Pu pairs at 3.86 Å, all at 3.96 Å, none at 4.56 Å and none at 5.97 Å", "energy_meV_per_magnetic_atom": -114}, {"order": "spins opposed in 2/3 of the Pu–Pu pairs at 3.86 Å, 1/3 at 3.96 Å, 2/3 at 4.56 Å and none at 5.97 Å", "energy_meV_per_magnetic_atom": -112}, {"order": "parallel spins", "energy_meV_per_magnetic_atom": 0}]}, "ground_state": {"method": "r²SCAN", "program": "dft", "energy_above_hull_meV_per_atom": 0}, "notes_on_the_results": {"notes": ["By their coarse meshes of k-points, the list's energies can be several meV off.", "Spins are parallel out to 3.86 Å, and opposed in all of the Pu–Pu pairs at 3.96 Å and in all at 4.60 Å. The spins form alternating (001) layers, 3.3 to 4.0 Å apart. The pairs that Se bridges at over 140° are Pu–Se–Pu at 6.01 Å (180°), all opposed.", "This is the lowest state found from eight collinear starts. The list's distances and energies, per Pu, are from rougher runs with fewer k-points, on the structure relaxed from parallel spins. With the two compared states relaxed and with the full k-points, this state lies 126 meV per Pu below parallel spins. The list leaves out further states, from −59 up. In the list, the state at 0 is a metal."]}}